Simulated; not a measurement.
{"material": "amorphous Hf₉₁La₉ oxide", "family": "amorphous high-κ oxides", "design": {"base": "Hf", "second": "La", "second_percent": 9, "third": null, "third_percent": 0, "fourth": null, "fourth_percent": 0, "nitrogen": 0}, "nominal_atomic_percent": {"Hf": 30.8, "La": 3.05, "O": 66.16}, "method": "The learned potential PET-MAD-S 1.6 cooled 6 melts of about 100 atoms (starting temperature 4200 to 4500 K) at 93 to 99 K/ps, with its pressure corrected to DFT's, to 45% of their starting temperature, and then to 300 K in a few ps. r²SCAN+rVV10 then relaxed each glass's atoms and volume at 0 K. Springs kept the hot anions from pairing. So fast a quench leaves more disorder than a real glass has, and the composition may really crystallise or unmix. VASP then calculated the cells in r²SCAN+rVV10 at one k-point, without spin. A cell counts as relaxed if no force is over 0.15 eV/Å. A learned potential proposes how the ions follow a strain or a field, and directions in which it slides are pinned. That can leave one cell's modulus a fifth too high. The moduli are Voigt's averages, an upper bound. Neighbours are counted within 1.32 times the cation's usual distance to its three nearest anions, and their means are over the cations. The mean bond length averages each kind of bond's median. The formation energy is from the elements' crystals and molecules, whose runs had their own cutoff and k-meshes, with no correction. The electrons' responses are plain r²SCAN's. The spectrum is of independent electrons on a finer mesh, with the empty bands raised by HSE06's shift. Tauc's line is fitted where α is 30,000 to 200,000 per cm, and no gap is given where it ends well below the cells' lowest transitions. The index is at 633 nm, from ε∞ in a finite field, with that spectrum's dispersion.", "check_against_measurements": {"summary": "Against measurements on dense films and bulk glasses of oxides and oxynitrides, this method's mean error, and its root-mean-square error in a change, were: density 1% low and 5% (45 cases); Young's modulus 18% low and 21% (29 cases); index 1% high and 3% (34 cases); dielectric constant κ 3% low and 37% (76 cases); Tauc gap 13% low and 23% (31 cases, and 1 with no value). Over amorphous materials of all sorts, they were 1% high and 2% for 50 bond lengths, and 1% high and 13% for 53 coordination numbers. No formation energy or thermal conductivity was compared.", "properties": {"density": {"bar": "met", "least_change_taken_as_resolved": "12%"}, "Young's modulus": {"bar": "missed, with an error in a change of 21% (23% among films), against a bar of 11% and 64% for predicting no change", "least_change_taken_as_resolved": "26%"}, "refractive index": {"bar": "missed, with an error in a change of 4.1% among films, against a bar of 3.5% and 19% for predicting no change", "least_change_taken_as_resolved": "7%"}, "dielectric constant κ": {"bar": "missed, with an error in a change of 37% (45% among films), against a bar of 15% and 90% for predicting no change", "least_change_taken_as_resolved": "57%"}, "Tauc gap": {"bar": "missed, with an error in a change of 23%, against a bar of 9% and 39% for predicting no change", "least_change_taken_as_resolved": "26%"}, "mean bond length": {"bar": "missed, with an error in a change of 2.7% among films, against a bar of 2% and 22% for predicting no change", "least_change_taken_as_resolved": "4%"}, "mean coordination number": {"bar": "missed, with an error in a change of 13% (15% among films), against a bar of 10% and 69% for predicting no change", "least_change_taken_as_resolved": "17%"}}}, "density_g_per_cm3": {"mean": 9.169, "standard_error": 0.084, "cells": 6}, "youngs_modulus_gpa": {"mean": 145.544, "standard_error": 6.641, "cells": 6}, "refractive_index": {"mean": 2.088, "standard_error": 0.01, "cells": 4}, "static_dielectric_constant": {"mean": 20.235, "standard_error": 0.56, "cells": 4}, "tauc_gap_ev": {"mean": 5.545, "standard_error": 0.069, "cells": 4}, "mean_coordination": {"mean": 6.535, "standard_error": 0.052, "cells": 6}, "mean_bond_length_angstrom": {"mean": 2.15, "standard_error": 0.008, "cells": 6}, "formation_energy_ev_per_atom": {"mean": -3.75, "standard_error": 0.006, "cells": 6}, "reuss_lower_bound_on_youngs_modulus_gpa": 123.339, "neighbours": {"Hf": {"O": {"number": 6.397, "median_distance_angstrom": 2.105}}, "La": {"O": {"number": 7.944, "median_distance_angstrom": 2.519}}, "O": {"Hf": {"number": 2.98, "median_distance_angstrom": 2.105}, "La": {"number": 0.362, "median_distance_angstrom": 2.519}}}, "spectrum": {"note": "Near and below the gap it includes the defect states that so fast a quench leaves.", "photon_energy_ev": [4.5, 5.0, 5.5, 6.0, 6.5, 7.0, 7.5, 8.0, 8.5], "epsilon_2": [0.0, 0.0, 0.035, 0.32, 1.27, 2.751, 4.345, 5.107, 5.458]}, "notes_on_the_results": {"remarks": ["HSE06's highest filled and lowest empty levels at Γ, which may be a defect's, lie 5.22, 5.64, 5.58, 5.19 eV apart in the cells. It puts the six levels on each side of the gap 1.13 eV further apart, on average, than r²SCAN does.", "Tauc's line is fitted to the cells' mean r²SCAN spectrum of independent electrons, raised by that much, where α is 30,000 to 200,000 cm⁻¹. α first reaches 10,000 cm⁻¹ at 5.75 eV and 100,000 cm⁻¹ at 6.35 eV.", "The cells' own indices are 2.086, 2.083, 2.069, 2.115, and those cells' mean density is 9.183 g/cm³."]}, "run_times": ["melt and quench on the learned potential PET-MAD-S 1.6 (with VASP's single points, to correct its pressure), 4 runs (98 to 103 atoms): 4,750 to 7,299 s each on 4 vCPUs (AMD EPYC, Intel Xeon).", "r²SCAN+rVV10 relaxation in VASP, 6 runs (98 to 103 atoms): 359 to 876 s each on 16 vCPUs (AMD EPYC, Intel Xeon).", "r²SCAN response to a field in VASP, 4 runs (98 to 103 atoms): 1,762 to 3,526 s each on 16 vCPUs (AMD EPYC).", "r²SCAN+rVV10 force constants in VASP, 4 runs (98 to 103 atoms): 823 to 1,433 s each on 16 vCPUs (AMD EPYC).", "r²SCAN+rVV10 elastic constants in VASP, 6 runs (98 to 103 atoms): 1,041 to 3,872 s each on 16 vCPUs (AMD EPYC, Intel Xeon).", "HSE06 levels in VASP, 4 runs (98 to 103 atoms): 234 to 376 s each on 16 vCPUs (AMD EPYC, Intel Xeon).", "r²SCAN optical spectrum in VASP, 4 runs (98 to 103 atoms): 784 to 1,416 s each on 16 vCPUs (AMD EPYC, Intel Xeon).", "melt and quench on the learned potential PET-MAD-S 1.6, 2 runs (100 atoms): 3,372 to 4,502 s each on 4 vCPUs (Intel Xeon)."]}